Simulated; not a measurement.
{"material": "Pnma Ir₂Si(100) on Fm-3m Pt(100)", "family": "joints between two conductors", "design": {"substrate": "Pt", "film": "Ir2Si", "fit": 1}, "method": "One abrupt interface between two stoichiometric slabs in vacuum, at 0 K, with the film strained to the substrate. Indices are on the axes of each space group's standard setting. Each crystal was relaxed beforehand in r²SCAN+rVV10 in VASP. The learned potential PET-MAD ranked its faces and endings, and with D3 chose the arrangement, and but for magnetic metals and some other magnets set the film's thinning and inner displacements and each slab's far face, which DFT holds as they are. r²SCAN+rVV10 in our DFT code (PAW, 480 eV, dipole correction) relaxed up to 6 Å on each side of the interface, and the same atoms of each slab alone, for up to three pairs of endings. The values are those of the pair with the highest work of separation less the cost of its two cuts, which is the potential's less what the bare slabs gain in DFT.", "check_against_measurements": {"summary": "The works were compared with published values for 30 pairs. The 6 pairs of solid elements, whose values rest on estimated surface energies, were 0.27 J/m² off (root mean square), but the 24 of a metal on a carbide, nitride or boride, mostly measured as liquid drops and then raised by 28% (the median by which the solid metals' calculated surface energies exceed their liquids' measured surface tensions), were 1.3 J/m² too high on average, and their differences hardly beat predicting none (1.15 against 1.26 J/m²). The work functions of 41 faces, nearly all of elements, were 0.31 eV off, and 0.11 eV too low on average. Works between other compounds, and the distance, are unchecked. About a fifth of the library was added after this comparison: most of its magnets, ordered alloys and semimetals, every crystal of over 24 atoms, and those with Pr, Nd or a noble gas.", "properties": {"work of separation": {"bar": "missed, with an error in a change of 1.18 J/m², against a bar of 0.45 and 1.44 for predicting no change", "least_change_taken_as_resolved": "1.45 J/m²"}, "contact potential": {"bar": "missed, with an error in a change of 0.41 eV, against a bar of 0.30 and 0.82 for predicting no change", "least_change_taken_as_resolved": "0.45 eV"}}}, "warnings": ["Nothing tests how far the two crystals would react in time, or whether this interface could be grown. Other faces, endings or oxygen contents can give very different values."], "substrate": {"formula": "Pt", "space_group": "Fm-3m", "lattice_lengths_A": [3.935, 3.935, 3.935], "face": "(100)", "cells_in_the_ending": 1, "outer_planes_before_relaxing": "Pt, Pt at 2.0 Å", "bare_work_function_eV": 5.8}, "film": {"formula": "Ir2Si", "space_group": "Pnma", "lattice_lengths_A": [5.265, 3.976, 7.646], "face": "(100)", "cells_in_the_ending": 1, "outer_planes_before_relaxing": "Ir₂, IrSi at 1.1 Å, IrSi at 1.8 Å, Ir₂ at 2.8 Å", "on_the_relaxed_bare_face": "each element's outermost atom lies at a depth of 0.0 Å for Ir and 0.6 Å for Si", "note": "The lattice lengths are the unstrained crystal's, and the bare levels the strained film's.", "bare_work_function_eV": 4.56}, "fit": "1 cell of Ir₂Si(100) on 4 of Pt(100), with [010] along [001], in 31.0 Å² and 54 atoms; the film is strained by +2.9% and −1.0% in the plane and −0.9% along its normal", "values": {"work_of_separation_J_per_m2": 4.75, "shortest_distance_across_A": 2.44, "contact_potential_eV": -1.24}, "standard_errors": {}, "definitions": {"work_of_separation_J_per_m2": "The energy to part the interface into two relaxed slabs, with the film still strained.", "shortest_distance_across_A": "The shortest distance between an atom of the substrate and one of the film.", "contact_potential_eV": "The film's work function less the substrate's, on the bare faces that join."}, "search": ["the learned potential PET-MAD, with D3's dispersion, relaxed 30 placings of 3 pairs of endings, and has a work of separation of 4.64 J/m² for this one", "Ir₂Si ends, before relaxing and in one cell of its face, in Ir₂, IrSi at 1.1 Å, IrSi at 1.8 Å, Ir₂ at 2.8 Å"], "other_endings": ["in the same DFT with Ir₂Si ending in Ir, IrSi at 0.8 Å, IrSi at 1.5 Å, Ir₂ at 2.5 Å (the cut goes through a plane of Ir₂, and leaves it partly filled, with Ir), which ranks 0.32 J/m² behind: contact potential −1.00 eV and work of separation 4.46 J/m², with a bare work function of 4.79 eV for Ir₂Si and Si–Pt nearest across (its joined cell's furthest atom, of Si, moved 0.52 Å)", "in the same DFT with Ir₂Si ending in Ir, IrSi at 1.1 Å, IrSi at 1.8 Å, Ir₂ at 2.8 Å (the cut goes through a plane of Ir₂, and leaves it partly filled, with Ir), which ranks 0.53 J/m² behind: contact potential −0.93 eV and work of separation 4.20 J/m², with a bare work function of 4.86 eV for Ir₂Si and Si–Pt nearest across (its joined cell's furthest atom, of Si, moved 0.84 Å)"], "bonding": "shortest distance across 2.44 Å (Ir–Pt, the film's atom first); contacts within 1.17 times their covalent radii and 0.7 Å of both atoms' shortest: Ir–Pt 25.8 per nm² at 2.44–2.80 Å, Si–Pt 3.2 per nm² at 2.54 Å", "structure": {"cell_A": [[2.783, 2.783, 0.0], [-5.566, 5.566, 0.0], [0.0, 0.0, 38.4]], "symbols": "Pt Pt Pt Pt Pt Pt Pt Pt Pt Pt Pt Pt Pt Pt Pt Pt Pt Pt Pt Pt Pt Pt Pt Pt Ir Si Si Ir Ir Ir Ir Si Si Ir Ir Ir Ir Si Si Ir Ir Ir Ir Si Si Ir Ir Ir Ir Si Si Ir Ir Ir", "substrate_atoms": 24, "positions_from_the_learned_potential_A": [[-1.39, 4.18, 7.47], [-0.0, 5.57, 9.38], [-1.39, 4.17, 11.34], [-2.75, 2.75, 13.32], [-1.33, 4.12, 15.22], [-2.83, 2.84, 16.99], [-4.17, 4.18, 7.47], [-2.78, 5.57, 9.38], [-1.39, 6.96, 11.34], [-2.79, 5.57, 13.28], [-4.2, 4.2, 15.19], [-2.66, 5.45, 17.31], [1.39, 1.39, 7.47], [-2.78, 8.35, 9.38], [1.39, 1.39, 11.34], [-0.01, 0.02, 13.31], [-4.15, 6.94, 15.37], [-5.43, 5.44, 17.35], [-1.39, 1.39, 7.47], [-0.0, 2.78, 9.38], [1.39, 4.17, 11.34], [0.03, 2.75, 13.31], [-1.3, 1.31, 15.36], [0.05, 2.75, 17.5], [-0.53, 0.55, 30.93], [-4.39, 4.41, 30.89], [-0.2, 3.0, 30.61], [-2.04, 4.84, 30.29], [-3.87, 6.67, 29.49], [-2.17, 2.2, 29.43], [-4.07, 4.09, 28.48], [-0.46, 0.48, 28.52], [-1.7, 4.5, 27.95], [0.07, 2.73, 27.76], [-3.44, 6.24, 26.91], [-2.55, 2.56, 26.75], [-0.52, 0.53, 26.01], [-4.26, 4.28, 25.8], [-0.09, 2.89, 25.33], [-1.91, 4.71, 25.12], [-3.97, 6.75, 24.36], [-2.04, 2.06, 24.18], [-4.13, 4.14, 23.42], [-0.33, 0.34, 23.18], [-1.87, 4.67, 22.61], [0.08, 2.71, 22.52], [-3.51, 6.31, 21.77], [-2.59, 2.6, 21.66], [-0.52, 0.53, 20.82], [-4.45, 4.47, 19.92], [-0.07, 2.87, 20.08], [-2.04, 4.83, 20.01], [-3.98, 6.78, 19.18], [-2.09, 2.11, 19.18]], "relaxed_positions_A": [[-1.39, 4.18, 7.47], [-0.0, 5.57, 9.38], [-1.39, 4.17, 11.34], [-2.76, 2.76, 13.29], [-1.32, 4.11, 15.18], [-2.81, 2.82, 16.95], [-4.17, 4.18, 7.47], [-2.78, 5.57, 9.38], [-1.39, 6.96, 11.34], [-2.79, 5.57, 13.27], [-4.19, 4.19, 15.17], [-2.66, 5.44, 17.25], [1.39, 1.39, 7.47], [-2.78, 8.35, 9.38], [1.39, 1.39, 11.34], [-0.01, 0.01, 13.29], [-4.16, 6.95, 15.33], [-5.42, 5.43, 17.28], [-1.39, 1.39, 7.47], [-0.0, 2.78, 9.38], [1.39, 4.17, 11.34], [0.04, 2.74, 13.28], [-1.31, 1.31, 15.33], [0.07, 2.72, 17.5], [-0.6, 0.62, 30.91], [-4.45, 4.47, 30.87], [-0.27, 3.06, 30.58], [-2.11, 4.91, 30.27], [-3.94, 6.74, 29.46], [-2.24, 2.26, 29.41], [-4.14, 4.15, 28.45], [-0.53, 0.54, 28.5], [-1.77, 4.56, 27.92], [0.0, 2.79, 27.74], [-3.5, 6.3, 26.89], [-2.62, 2.62, 26.73], [-0.58, 0.6, 25.99], [-4.33, 4.34, 25.78], [-0.15, 2.95, 25.31], [-1.98, 4.77, 25.1], [-4.03, 6.82, 24.34], [-2.09, 2.11, 24.13], [-4.2, 4.2, 23.41], [-0.4, 0.41, 23.17], [-1.87, 4.66, 22.65], [0.01, 2.78, 22.44], [-3.5, 6.29, 21.74], [-2.66, 2.67, 21.61], [-0.51, 0.52, 20.81], [-4.46, 4.47, 19.96], [-0.06, 2.85, 20.04], [-2.06, 4.85, 19.91], [-3.97, 6.76, 19.15], [-2.09, 2.1, 19.17]], "largest_force_eV_per_A": 0.048}, "run_times": ["structure search with the learned potential PET-MAD and D3 (54 atoms): 134 s on 16 vCPUs (AMD EPYC).", "r²SCAN+rVV10 relaxation of a slab in our DFT code, 7 runs (24 to 54 atoms): 46 to 295 s each on 16 vCPUs (Intel Xeon).", "r²SCAN+rVV10 single point of a slab in our DFT code, 7 runs (24 to 54 atoms): 22 to 197 s each on 16 vCPUs (Intel Xeon)."]}